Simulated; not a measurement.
{"formula": "In2UI8", "space_group": "C2/m", "property": "electric field gradients and quadrupole couplings", "method": {"name": "r²SCAN+rVV10", "program": "dft", "known_error": "In our tests on 74 crystals, none a known magnet or with a U, 83 quadrupole couplings lay typically 10% from the measured ones, but small ones can be far off, and in four salts with nearly degenerate d orbitals Fe's Mössbauer splittings were mostly 1.6 to 3 times too large."}, "notes": ["The gradients are for atoms at rest. Vzz is the tensor's principal value of largest size. A coupling is the size of eQVzz/h, for the isotope's tabulated quadrupole moment Q (Stone, IAEA, INDC(NDS)-0833, 2021). A site's number counts its element's sites in the structure's order.", "Spin–orbit coupling is left out, which can move the gradients at and beside In, U and I. In our tests it moved some heavy elements' by next to nothing, and Bi's in Bi₂Se₃ by over half.", "The gradients are those of the magnetic state, whose order, uneven filling of the orbitals or slight distortion can give a site a gradient or an asymmetry that the structure's symmetry forbids. Where it makes a site's atoms differ, the largest is given. An NQR line leaves out the hyperfine field of that order, which would split it.", "The remaining notes are on the crystal's structure and ground state.", "A partly filled 5f shell has several states in r²SCAN, and a calculation can end in one that is up to 0.1 eV per atom above the lowest, with another gap and another ranking of the magnetic orders.", "The ground state's moments on uranium are the spins alone, without the orbital moments that spin–orbit coupling brings. The real moments on uranium, and their order, may be quite different, or they may vanish.", "r²SCAN puts the filled 5f levels of uranium too high and the empty ones too low, so the real gap may be much wider than r²SCAN's, as it was by 1.5 to 2 eV in our tests of three dioxides.", "With spin–orbit coupling a gap in r²SCAN+rVV10 is usually too narrow, so it needn't be nearer the real one than the gap without.", "r²SCAN+rVV10 can choose the wrong magnetic order, or give one to a crystal that really has none."], "caution": "Some of these results are doubtful; see the notes after them.", "structure": {"cell": {"a": 14.055, "b": 9.064, "c": 9.829, "beta": 124.53}, "sites": [["In", "4i", 0.0913, 0, 0.6636], ["U", "2a", 0, 0, 0], ["I", "4i", 0.2386, 0, 0.2854], ["I", "4i", 0.3136, 0, 0.765], ["I", "8j", 0.0651, 0.2347, 0.8346]], "relaxed_in": "r²SCAN+rVV10", "starting_structure": "a calculated one from the Alexandria database"}, "values": {"sites": {"In": {"Vzz_1e21_V_per_m2": -16.9, "asymmetry": 0.51, "isotope": "115In", "quadrupole_coupling_size_MHz": 316, "highest_NQR_line_MHz": 51.6}, "U": {"Vzz_1e21_V_per_m2": null}, "I1": {"Vzz_1e21_V_per_m2": 12.0, "asymmetry": 0.14, "Vzz_axis": "towards a neighbouring U", "isotope": "127I", "quadrupole_coupling_size_MHz": 199, "highest_NQR_line_MHz": 59.6}, "I2": {"Vzz_1e21_V_per_m2": 61.2, "asymmetry": 0.01, "Vzz_axis": "towards a neighbouring In", "isotope": "127I", "quadrupole_coupling_size_MHz": 1018, "highest_NQR_line_MHz": 305}, "I3": {"Vzz_1e21_V_per_m2": 33.0, "asymmetry": 0.96, "Vzz_axis": "towards a neighbouring In", "isotope": "127I", "quadrupole_coupling_size_MHz": 548, "highest_NQR_line_MHz": 146}}}, "ground_state": {"method": "r²SCAN+rVV10", "program": "dft", "energy_above_hull_meV_per_atom": 86, "magnetic_order": "antiferromagnetic", "kind_of_order_is_decided_in_this_method": false}, "notes_on_the_results": {"notes": ["In 10²¹ V/m², Vzz comes out as −12.5 (asymmetry 0.20) at U. That isn't given as a value, since the f shell may be partly filled, and this calculation can't be relied on for which of its orbitals are filled.", "By Löwdin's projections, I1's p orbital along the axis of Vzz holds 1.64 electrons, and the two across it 1.77 each on average; I2's p orbital along the axis of Vzz holds 1.48 electrons, and the two across it 1.90 each on average; I3's p orbital along the axis of Vzz holds 1.57 electrons, and the two across it 1.79 each on average. These counts move charge from anions to cations, so they compare only between sites with like neighbours, and to about 0.03 electron. In our tests such counts followed large changes of a gradient, but not always those of about 10%.", "Where the asymmetry is near 1, Vzz's sign and axis say little.", "The remaining notes are on the crystal's structure and ground state.", "The crystal's relaxation moved far from the starting structure.", "The magnetic order is undecided, since the lowest states are too close to rank with confidence.", "The ground state's band edges weren't searched for again with spin–orbit coupling, so its gap with that may be too wide."]}, "run_times": {"this_property": ["r²SCAN+rVV10 single point with electric field gradients (22 atoms, 40 k-points, spin-polarised): 1.8 min on 16 vCPUs (AMD EPYC).", "r²SCAN+rVV10 single point (22 atoms, 40 k-points, spin-polarised): 5.1 min on 16 vCPUs (Intel Xeon).", "Together these used 1.8 vCPU-hours."]}}